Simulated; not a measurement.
{"formula": "Ba3SrCa4", "space_group": "I4/mmm", "property": "magnetic ground state among collinear orders", "method": {"name": "r²SCAN", "program": "dft", "known_error": "On metals with no moment on V to Ni or in an f shell in our tests, it told rightly whether a magnet has a net moment or is an antiferromagnet in 4 of 7, gave moments to 7 of 18 that have no magnetic order, and made weak magnets' moments several times too large. Its competing phases and elements may have used any of our builds. Put on one zero, their energies agreed within 0.13 meV per atom in nine of ten, but about one magnetic run in fifty ended in another state."}, "notes": ["The moments are spins alone, and a site's is that within a sphere whose radius is about 0.4 of its atom's shortest bond.", "A label such as Ba1 counts that element's sites, in the structure's order.", "The polarisation is averaged over about 0.1 eV.", "This is the lowest state found from two collinear starts."], "caution": "Some of these results are doubtful; see the notes after them.", "structure": {"cell": {"a": 6.03, "c": 23.396}, "sites": [["Ba", "2a", 0, 0, 0], ["Ba", "4e", 0, 0, 0.2514], ["Sr", "2b", 0, 0, 0.5], ["Ca", "8g", 0, 0.5, 0.1226]], "relaxed_in": "r²SCAN", "starting_structure": "a calculated one from the Alexandria database"}, "values": {"magnetic_order": "ferrimagnetic", "kind_of_order_is_decided_in_this_method": false, "net_moment_μB_per_formula_unit": 0.02, "magnetisation_T": 0.001, "site_moments_μB": {"Ba1": -0.05, "Ba2": 0.05}, "spin_polarisation_at_fermi_level_percent": 9}, "ground_state": {"method": "r²SCAN", "program": "dft", "energy_above_hull_meV_per_atom": 51}, "notes_on_the_results": {"notes": ["Its moments are too faint for the states to be ranked, so the kind of order isn't decided.", "A second start reached a lower form with another magnetic state, so the kind of order isn't decided.", "Started from a learned potential's guess instead, DFT relaxes the crystal into another form, with space group I4/mmm and 53.26 Å³ per atom, which is 9 meV per atom lower. That form is antiferromagnetic, with moments of up to 0.06 μB within atomic spheres.", "Another structure of this formula, one from Alexandria in space group Pmn2_1, lies 51 meV per atom below the crystal.", "Spins are parallel out to 4.26 Å, and opposed in all of the Ba2–Sr pairs at 5.82 Å and in all of the Ba1–Ba2 pairs at 5.88 Å. DFT often gives a metal weak moments that the real one lacks, so this one's may not be real."]}}